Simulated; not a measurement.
{"material": "amorphous Y₀.₆Ge₀.₄O₁.₇ on 4H-SiC", "family": "amorphous insulators on GaN and silicon carbide", "design": {"channel": "4H-SiC", "host": "Y", "guest": "Ge", "share": 0.4, "nitrogen": 0}, "what": "one cell of amorphous Y₀.₆Ge₀.₄O₁.₇", "formula": "Y24Ge16O68", "method": "Quenched from the melt with the learned potential PET-MAD, which also gave the vibrations, and relaxed with its cell in r²SCAN (our DFT code). The gap with vibrations is from one snapshot, so its difference from the gap at rest is noisy. A gap is at Γ. It passes over one filled level for every 20 anions, and up to as many empty ones that are spread over fewer than ten atoms. The optical permittivity is from r²SCAN in VASP.", "check_against_measurements": {"summary": "Barriers for holes were compared with 18 photoemission values from three groups, mostly of simple oxides on GaN. A change of insulator within one group's values was 0.63 eV off, against 1.03 eV for predicting no change, but among the metal oxides alone it was hardly better than predicting no change. Barriers for electrons failed the same check (1.6 eV off, no better than no change), and oxynitrides, the interface's own dipole and the other properties are unchecked.", "properties": {"barrier for holes": {"bar": "missed, with an error in a change of 0.63 eV, where 0.5 was allowed and predicting no change gives 1.03", "least_change_taken_as_resolved": "0.65 eV"}}, "failed": {"barrier for electrons": "an error in a change of 1.63 eV, against a bar of 0.50 and 1.60 for predicting no change"}}, "known_limit": "Against 12 measured cases on GaN and SiC, ten of this method's conduction edges were within about 0.8 eV, as often high as low. MgO's was about 3 eV too low, and that of an oxide of Al and Ti 1.5 eV too high. So a change in the barrier for electrons between insulators was no better than predicting none.", "caveats": ["By our own rule, a cell is partly crystallised if its cations' strongest Bragg peak is over half a perfect crystal's. Glassy ones have 0.15 to 0.4 of it, and some lie between.", "The hybrid's gaps of these glasses can miss those of real films by about 2 eV either way. Silica's is 9.9 eV against a measured 8.9 (Afanas'ev and Stesmans, 2000), and MgO's barriers on GaN are 2.3 eV for holes and 0.1 for electrons, against a measured 1.2 and 2.8 (Supardan and colleagues, 2019)."], "quench_ps": 13.8, "partly_crystallised": false, "density_g_cm3": 4.881, "optical_permittivity_zz": 3.455, "gap_ev": {"r2scan": 4.081, "hse06": 5.148, "dielectric_dependent_pbe0": 6.265, "dielectric_dependent_pbe0_with_vibrations": 6.119}, "cations": {"Ge": {"anions_around": 4.188, "median_bond_angstrom": 1.76}, "Y": {"anions_around": 6.917, "median_bond_angstrom": 2.318}}, "largest_force_left_ev_angstrom": 0.041, "structure_from_learned_potential": {"lattice_angstrom": [[11.431, 0.0, 0.0], [0.0, 11.431, 0.0], [0.0, 0.0, 11.431]], "sites_fractional": [["Y", 0.1622, 0.5042, 0.7391], ["O", 0.5395, 0.9735, 0.3589], ["O", 0.7941, 0.2528, 0.0104], ["Y", 0.1695, 0.5068, 0.0926], ["Ge", 0.9511, 0.6145, 0.932], ["Y", 0.1353, 0.2441, 0.9127], ["O", 0.6766, 0.6096, 0.5807], ["Y", 0.5637, 0.7257, 0.6861], ["Ge", 0.3998, 0.0702, 0.9733], ["O", 0.5604, 0.6776, 0.3769], ["Ge", 0.0412, 0.1129, 0.6512], ["O", 0.0097, 0.0104, 0.5393], ["O", 0.6161, 0.5462, 0.8284], ["Ge", 0.3932, 0.6606, 0.1336], ["Ge", 0.3773, 0.9594, 0.6094], ["Ge", 0.9316, 0.2362, 0.0708], ["Y", 0.5525, 0.8758, 0.0391], ["O", 0.2474, 0.4537, 0.5543], ["Y", 0.1395, 0.9929, 0.1078], ["O", 0.1466, 0.1384, 0.2386], ["O", 0.0022, 0.858, 0.1865], ["O", 0.4554, 0.5743, 0.645], ["O", 0.4367, 0.1461, 0.8494], ["Y", 0.7343, 0.4372, 0.9481], ["O", 0.9067, 0.241, 0.2232], ["O", 0.9152, 0.2033, 0.6386], ["Ge", 0.3735, 0.543, 0.5236], ["O", 0.7114, 0.4916, 0.3885], ["O", 0.0746, 0.758, 0.4236], ["O", 0.127, 0.8979, 0.9341], ["O", 0.0286, 0.3525, 0.0421], ["O", 0.701, 0.9052, 0.1743], ["O", 0.2853, 0.9119, 0.7196], ["O", 0.114, 0.6358, 0.235], ["Y", 0.4149, 0.8192, 0.377], ["O", 0.3714, 0.9214, 0.9787], ["O", 0.7499, 0.7966, 0.7186], ["O", 0.8709, 0.5773, 0.0598], ["O", 0.2819, 0.9336, 0.4874], ["Ge", 0.0049, 0.9096, 0.8432], ["O", 0.9444, 0.4564, 0.3178], ["O", 0.8369, 0.4339, 0.6065], ["O", 0.7121, 0.7943, 0.9697], ["Y", 0.2771, 0.7826, 0.8763], ["Y", 0.1656, 0.0829, 0.417], ["O", 0.7382, 0.049, 0.6112], ["O", 0.2699, 0.3541, 0.0337], ["Y", 0.8125, 0.1666, 0.4676], ["O", 0.0115, 0.2335, 0.4287], ["Ge", 0.7412, 0.8836, 0.8474], ["O", 0.4492, 0.7909, 0.1878], ["O", 0.0957, 0.568, 0.9208], ["Ge", 0.8081, 0.501, 0.2591], ["O", 0.5697, 0.3511, 0.9903], ["O", 0.3223, 0.198, 0.4049], ["Y", 0.1577, 0.7923, 0.5979], ["O", 0.8214, 0.7337, 0.48], ["O", 0.6183, 0.9746, 0.8449], ["O", 0.3642, 0.529, 0.8788], ["O", 0.2708, 0.1279, 0.0354], ["O", 0.2235, 0.8817, 0.2616], ["O", 0.1534, 0.3869, 0.2725], ["Ge", 0.1049, 0.7842, 0.2756], ["O", 0.048, 0.5912, 0.5947], ["O", 0.0143, 0.3529, 0.7874], ["O", 0.2485, 0.3276, 0.777], ["O", 0.489, 0.2899, 0.2441], ["O", 0.7104, 0.4258, 0.1681], ["Y", 0.841, 0.774, 0.1165], ["Y", 0.5129, 0.1683, 0.405], ["Y", 0.6233, 0.4229, 0.6115], ["Y", 0.5352, 0.4744, 0.2792], ["O", 0.8646, 0.9722, 0.8654], ["O", 0.5193, 0.0739, 0.0739], ["Ge", 0.8815, 0.3358, 0.7152], ["Y", 0.1151, 0.556, 0.4177], ["O", 0.493, 0.3147, 0.7021], ["Ge", 0.7038, 0.6496, 0.425], ["O", 0.0615, 0.0647, 0.7936], ["Ge", 0.0207, 0.3111, 0.3005], ["O", 0.2263, 0.6806, 0.7269], ["O", 0.5252, 0.6117, 0.0589], ["O", 0.7849, 0.6547, 0.265], ["Ge", 0.6835, 0.9853, 0.3019], ["Y", 0.8456, 0.9028, 0.5685], ["O", 0.74, 0.3129, 0.7768], ["Y", 0.3267, 0.274, 0.6057], ["O", 0.0143, 0.1174, 0.0237], ["O", 0.6824, 0.1419, 0.2927], ["O", 0.8054, 0.9776, 0.3926], ["O", 0.6463, 0.2502, 0.5188], ["O", 0.3617, 0.5389, 0.2207], ["O", 0.9421, 0.7677, 0.9354], ["O", 0.4806, 0.8498, 0.5725], ["Y", 0.8662, 0.6224, 0.6466], ["O", 0.4668, 0.4358, 0.4578], ["O", 0.4477, 0.0963, 0.5987], ["O", 0.4794, 0.747, 0.8649], ["Y", 0.4141, 0.3439, 0.8824], ["Y", 0.2929, 0.2578, 0.2037], ["Ge", 0.4953, 0.5981, 0.9051], ["O", 0.2724, 0.6792, 0.0459], ["O", 0.1758, 0.161, 0.6006], ["O", 0.8651, 0.5481, 0.8246], ["Y", 0.6081, 0.1415, 0.7203], ["O", 0.2994, 0.6598, 0.4535], ["O", 0.998, 0.8343, 0.7055], ["Y", 0.6316, 0.2276, 0.119]]}, "structure_after_r2scan": {"lattice_angstrom": [[11.451, -0.084, -0.022], [-0.084, 11.222, -0.106], [-0.022, -0.106, 11.608]], "sites_fractional": [["Y", 0.1526, 0.5011, 0.7304], ["O", 0.5474, 0.9713, 0.3678], ["O", 0.7931, 0.2538, 0.0056], ["Y", 0.1674, 0.5071, 0.0873], ["Ge", 0.9524, 0.6187, 0.9262], ["Y", 0.1397, 0.2413, 0.9079], ["O", 0.6805, 0.6097, 0.5809], ["Y", 0.5656, 0.7253, 0.686], ["Ge", 0.3951, 0.069, 0.983], ["O", 0.5663, 0.6763, 0.3789], ["Ge", 0.0517, 0.1061, 0.6504], ["O", 0.0261, 0.9897, 0.5477], ["O", 0.62, 0.5517, 0.8323], ["Ge", 0.3902, 0.666, 0.1356], ["Ge", 0.3744, 0.9577, 0.613], ["Ge", 0.9314, 0.2407, 0.0626], ["Y", 0.5495, 0.8746, 0.0487], ["O", 0.2444, 0.4479, 0.5526], ["Y", 0.1243, 0.9923, 0.1062], ["O", 0.1262, 0.1542, 0.2386], ["O", 0.9917, 0.8496, 0.1835], ["O", 0.457, 0.5686, 0.6435], ["O", 0.415, 0.1507, 0.8612], ["Y", 0.738, 0.4357, 0.9416], ["O", 0.9058, 0.2444, 0.2117], ["O", 0.9227, 0.1919, 0.6359], ["Ge", 0.3706, 0.5383, 0.5247], ["O", 0.7137, 0.4869, 0.3964], ["O", 0.0712, 0.752, 0.4217], ["O", 0.1279, 0.8971, 0.9334], ["O", 0.0307, 0.3566, 0.0319], ["O", 0.6994, 0.9007, 0.1831], ["O", 0.2825, 0.9106, 0.7203], ["O", 0.1213, 0.6378, 0.2333], ["Y", 0.4237, 0.8149, 0.3883], ["O", 0.3735, 0.9163, 0.9793], ["O", 0.7467, 0.8029, 0.72], ["O", 0.8678, 0.5758, 0.0467], ["O", 0.2843, 0.9264, 0.4893], ["Ge", 0.0044, 0.9043, 0.8436], ["O", 0.9479, 0.45, 0.3217], ["O", 0.8386, 0.4238, 0.6048], ["O", 0.7108, 0.8091, 0.9697], ["Y", 0.2765, 0.7758, 0.8746], ["Y", 0.1658, 0.0703, 0.4111], ["O", 0.7328, 0.0577, 0.6078], ["O", 0.27, 0.3511, 0.0286], ["Y", 0.8092, 0.1793, 0.4691], ["O", 0.0061, 0.2218, 0.424], ["Ge", 0.739, 0.8943, 0.8471], ["O", 0.4364, 0.7996, 0.2002], ["O", 0.0982, 0.5766, 0.9168], ["Ge", 0.8116, 0.4907, 0.2714], ["O", 0.5728, 0.3547, 0.9916], ["O", 0.3208, 0.1863, 0.3914], ["Y", 0.1525, 0.79, 0.5958], ["O", 0.8218, 0.7412, 0.4834], ["O", 0.6206, 0.9897, 0.8423], ["O", 0.3698, 0.5402, 0.8908], ["O", 0.2704, 0.1187, 0.0586], ["O", 0.1959, 0.9075, 0.2714], ["O", 0.1544, 0.3867, 0.2694], ["Ge", 0.0952, 0.7861, 0.2775], ["O", 0.0469, 0.5885, 0.5872], ["O", 0.0145, 0.3473, 0.7866], ["O", 0.2497, 0.3326, 0.7742], ["O", 0.4899, 0.2898, 0.2432], ["O", 0.7101, 0.424, 0.1762], ["Y", 0.8319, 0.7657, 0.1164], ["Y", 0.5106, 0.168, 0.401], ["Y", 0.6226, 0.4227, 0.6114], ["Y", 0.5374, 0.475, 0.2857], ["O", 0.8688, 0.9792, 0.8517], ["O", 0.5197, 0.0756, 0.0764], ["Ge", 0.8835, 0.3268, 0.7126], ["Y", 0.1112, 0.5481, 0.4094], ["O", 0.4952, 0.3154, 0.7083], ["Ge", 0.709, 0.6495, 0.4273], ["O", 0.0719, 0.0637, 0.7916], ["Ge", 0.0344, 0.2826, 0.291], ["O", 0.2265, 0.676, 0.7212], ["O", 0.5284, 0.6455, 0.0584], ["O", 0.7897, 0.6482, 0.2705], ["Ge", 0.6892, 0.9868, 0.308], ["Y", 0.8446, 0.9115, 0.5751], ["O", 0.7423, 0.3077, 0.7743], ["Y", 0.3301, 0.274, 0.6099], ["O", 0.0121, 0.1184, 0.0166], ["O", 0.6833, 0.1451, 0.2933], ["O", 0.811, 0.9862, 0.3982], ["O", 0.6391, 0.2545, 0.5158], ["O", 0.3704, 0.5345, 0.2111], ["O", 0.9372, 0.774, 0.9361], ["O", 0.4825, 0.8511, 0.5789], ["Y", 0.8698, 0.6238, 0.6438], ["O", 0.4632, 0.4297, 0.4576], ["O", 0.4434, 0.0981, 0.6005], ["O", 0.4829, 0.7557, 0.8569], ["Y", 0.4158, 0.3512, 0.8845], ["Y", 0.2965, 0.2616, 0.2031], ["Ge", 0.5029, 0.6108, 0.9083], ["O", 0.2699, 0.6845, 0.0497], ["O", 0.1801, 0.1597, 0.5918], ["O", 0.8718, 0.5482, 0.8159], ["Y", 0.6064, 0.1425, 0.7198], ["O", 0.3041, 0.6552, 0.4513], ["O", 0.9962, 0.8205, 0.7102], ["Y", 0.6353, 0.2315, 0.1208]]}, "run_times": ["r²SCAN and HSE06 on the channel's crystal in our DFT code (8 atoms): 8 s on 16 vCPUs (Intel Xeon).", "melt, quench and vibrations of the glass with PET-MAD, 6 runs (108 atoms): 858 to 2,234 s each on 4 vCPUs (AMD EPYC, Intel Xeon).", "r²SCAN relaxation of the glass in our DFT code, 6 runs (108 atoms): 226 to 385 s each on 16 vCPUs (AMD EPYC, Intel Xeon).", "levels of the glass in our DFT code, once with HSE06 and twice with dielectric-dependent PBE0, 6 runs (108 atoms): 315 to 548 s each on 16 vCPUs (AMD EPYC).", "melt and quench of the insulator on the channel with PET-MAD, 10 runs (280 atoms): 700 to 2,148 s each on 16 vCPUs (AMD EPYC, Intel Xeon).", "r²SCAN relaxation of the stack in our DFT code, 10 runs (376 atoms): 176 to 709 s each on 16 vCPUs (AMD EPYC, Intel Xeon)."]}